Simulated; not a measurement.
{"formula": "BaAgGa", "space_group": "C2/m", "property": "electric field gradients and quadrupole couplings", "method": {"name": "r²SCAN", "program": "dft", "known_error": "In our tests on 74 crystals, 83 quadrupole couplings of various elements lay typically 10% from the measured ones, and within 25% four times in five, though small ones can be far off."}, "notes": ["The gradients are for atoms at rest. Vzz is the tensor's principal value of largest size. A coupling is the size of eQVzz/h, for the isotope's tabulated quadrupole moment Q (Stone, IAEA, INDC(NDS)-0833, 2021)."], "caution": "Some of these results are doubtful; see the notes after them.", "values": {"sites": {"Ba": {"Vzz_1e21_V_per_m2": 2.42, "asymmetry": 0.08, "isotope": "137Ba", "quadrupole_coupling_size_MHz": 13.8, "highest_NQR_line_MHz": 6.92}, "Ag": {"Vzz_1e21_V_per_m2": 12.6, "asymmetry": 0.62}, "Ga": {"Vzz_1e21_V_per_m2": -3.28, "asymmetry": 0.52, "Vzz_axis": "at 14° to its shortest bond (to Ga)", "isotope": "69Ga", "quadrupole_coupling_size_MHz": 13.5, "highest_NQR_line_MHz": 7.07}}}, "structure": {"cell": {"a": 11.099, "b": 4.874, "c": 8.35, "beta": 132.3}, "sites": [["Ba", "4i", 0.229, 0, 0.1738], ["Ag", "4i", 0.3994, 0, 0.686], ["Ga", "4i", 0.0512, 0, 0.4009]], "relaxed_in": "r²SCAN", "starting_structure": "a guess, made by putting other elements into a known structure and scaling its cell"}, "ground_state": {"method": "r²SCAN", "program": "dft", "energy_above_hull_meV_per_atom": 68, "magnetic_order": "none"}, "notes_on_the_results": {"notes": ["By Löwdin's projections, Ga's p orbital along the axis of Vzz holds 0.82 electrons, and the two across it 0.80 each on average. These counts move charge from anions to cations, so they compare only between sites with like neighbours, and to about 0.03 electron. In our tests an imbalance of under 0.2 electron followed the gradient poorly.", "At Ba and Ag, a coarser mesh of k-points may change the gradient by up to a quarter, or by 0.04 × 10²¹ V/m² where it is small.", "The remaining notes are on the crystal's structure and ground state.", "The crystal's relaxation moved far from the starting structure."]}, "run_times": {"this_property": ["r²SCAN single point with electric field gradients, 2 runs (6 atoms): 16 s (1,200 k-points) and 17 s (2,560 k-points) on 16 vCPUs.", "r²SCAN single point (6 atoms, 560 k-points): 82 s on 4 vCPUs (Intel Xeon).", "Together these used 14 vCPU-minutes."]}}